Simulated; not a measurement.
{"formula": "MgZnS2", "space_group": "P-4m2", "property": "point defect", "of": {"defect": "S on Zn's site"}, "method": {"name": "r²SCAN supercell at one k-point, searched from several starting structures in PBEsol, corrected for its size, and set against HSE06's band edges", "program": "VASP 6.6.1, with our DFT code for the band edges and the permittivity, and pydefect 0.10.1 for the correction", "known_error": "This sort of defect wasn't checked systematically, but donors' levels deeper than 0.1 eV were 0.4 eV from measured ones on average, and anion vacancies' 0.6 eV; formation energies were 0.5 eV off for Schottky and Frenkel pairs, nearly all in halides, and a like calculation of neutral oxygen vacancies was 0.8 eV off."}, "notes": ["Charges from +4 to −2 were calculated, in a supercell of 48 atoms whose images lie 10.3 Å apart. There, at one mean-value k-point, away from Γ, VASP relaxed 25 defect structures with PBEsol, and then, with r²SCAN, the best at each charge that the defect held. A relaxation stops, often at its first step in the second functional, once it is predicted to gain under 4 meV more in the first or 8 meV in the second, and that gain is counted. One that runs out of steps may have up to 50 meV left. The size correction (after Kumagai and Oba) uses a static permittivity of 7.2 to 7.5 by axis.", "The remaining notes are on the crystal's structure and ground state.", "The gap in r²SCAN is typically 20 to 30% too narrow, by our tests."], "caution": "Some of these results are doubtful; see the notes after them.", "values": {"host_band_gap_eV": 3.81, "stable_charges": [2, 1, 0, -1, -2], "transition_levels": [{"charges": "+2/+1", "above_valence_band_eV": 0.4, "below_conduction_band_eV": 3.41}, {"charges": "+1/0", "above_valence_band_eV": 0.9, "below_conduction_band_eV": 2.91}, {"charges": "0/-1", "above_valence_band_eV": 2.19, "below_conduction_band_eV": 1.62}, {"charges": "-1/-2", "above_valence_band_eV": 2.28, "below_conduction_band_eV": 1.53}], "formation_energy_with_fermi_level_at_valence_band_top_eV": {"+3": 1.23, "+2": 0.88, "+1": 1.28, "0": 2.18, "-1": 4.37, "-2": 6.65}, "formation_energy_with_fermi_level_in_mid_gap_eV": 2.18, "growth_for_these_energies": {"favours_the_defect": "most", "chemical_potentials_from_elements_at_0_K_eV": {"S": 0.0, "Zn": -1.96}, "in_equilibrium_with": ["the phases into which the crystal would decompose, in its place", "elemental S", "solid ZnS from the Materials Project"]}, "opposite_growth": {"chemical_potentials_from_elements_at_0_K_eV": {"S": -1.96, "Zn": 0.0}, "in_equilibrium_with": ["the phases into which the crystal would decompose, in its place", "elemental Zn", "solid ZnS from the Materials Project"], "adds_to_formation_energy_eV": 3.93}, "unpaired_electrons": {"+2": 0, "+1": 1, "0": 0, "-1": 1, "-2": 0}, "capture_of_a_carrier": {"charge_before": -1, "captures": "hole", "zero_phonon_line_eV": 2.19, "relaxation_energy_eV": 1.09, "mean_phonon_energy_meV": 20, "huang_rhys_factor": 55.5, "classical_barrier_to_nonradiative_capture_eV": 0.27, "emission_peak_if_radiative_eV": 1.1, "emission_width_at_300_K_eV": 0.57}}, "structure": {"cell": {"a": 3.901, "c": 5.545}, "sites": [["Mg", "1a", 0, 0, 0], ["Zn", "1c", 0.5, 0.5, 0.5], ["S", "2g", 0, 0.5, 0.2626]], "relaxed_in": "r²SCAN", "starting_structure": "a calculated one from the Materials Project"}, "ground_state": {"method": "r²SCAN", "program": "our DFT code", "energy_above_hull_meV_per_atom": 31, "magnetic_order": "none"}, "notes_on_the_results": {"notes": ["Aligned by the mean electrostatic potential, HSE06's valence-band top lies 0.46 eV below r²SCAN's, and its conduction-band bottom 0.13 eV above r²SCAN's, whose gap is 3.22 eV with the supercell's settings. Unless it is said below, a deep level stays put while those edges move, so its depth changes by that edge's shift.", "At a charge of +2, it has 3 S at 2.14 to 2.38 Å, where Zn had 4 S at 2.35 Å (of which 1 S is now 2.66 Å away). At a charge of +1, with one unpaired electron and 76% of the atoms' spin on two S, it has 3 S at 2.15 to 2.44 Å, where Zn had 4 S at 2.35 Å (of which 1 S is now 2.94 Å away), and lies 0.5 Å off the site. At a charge of 0, it has 3 S at 2.19 to 2.43 Å, where Zn had 4 S at 2.35 Å (of which 1 S is now 3.33 Å away), and lies 0.9 Å off the site. At a charge of −1, with one unpaired electron and 77% of the atoms' spin on two S, it has 1 S at 2.14 Å, where Zn had 4 S at 2.35 Å (of which 3 S are now 2.69 to 3.41 Å away), and lies 1.2 Å off the site. At a charge of −2, it has 1 S at 2.16 Å and 2 Mg at 2.50 Å, where Zn had 4 S at 2.35 Å (of which 3 S are now 2.84 to 3.56 Å away), and lies 1.7 Å off the site, and one S atom has moved 1.1 Å away from the defect's site.", "These energies put the crystal 31 meV per atom above its competing phases of other formulas, so it is taken as level with them, which narrows the chemical potentials' range or fixes them.", "At a charge of −1 the defect can capture a hole from the valence-band top, which frees 2.19 eV. The atoms then move, by 5.8 amu^½ Å in mass-weighted distance, and give 1.09 eV to phonons, so the emission peaks at 1.10 eV. Of that relaxation, 0.15 eV is the correction for the cell's size, mostly for the ions' polarisation beyond it. The motion and its forces are only those within the cell. By the forces that set off that motion, the phonons' mean energy is 20 meV, and so the Huang–Rhys factor is 55. That makes the band 0.35 eV wide at half its height in the cold, and 0.57 eV at 300 K. The two states' parabolas cross 0.27 eV up, which is the classical barrier to capture without light. Any error in HSE06's gap passes into these energies. Stiff modes rule the phonons' mean energy, so the Huang–Rhys factor is a lower bound. In our tests in GaN, this method's emission peaks were 0.15 to 0.9 eV too low.", "With the Fermi level at the valence-band top, the formation energy is 2.38 eV at a charge of +4. By these runs that charge is never stable, and in a larger cell the defect may not keep it.", "With the Fermi level less than 0.48 eV below the conduction-band bottom its energy is below zero, so it would form until it had pushed the Fermi level back.", "At a charge of +3, where it isn't stable, the last carriers may be the band's own, which only so small a cell holds near the defect. The size correction reaches 2.5 eV, so the energy at a charge of +3 is less sure. The level (+2/+1) lies inside r²SCAN's own valence band, and would leave the gap if it moved with that edge to HSE06's. The charge −1 is stable by only 0.04 eV, which is within this method's error, so it may not be stable at all. Only the nearest neighbours are listed, so longer bonds may be left out. HSE06 often makes so wide a gap too narrow, by a few tenths of an eV or, in the widest, by over 2 eV, so levels may lie further from one edge or both than is given, and one just inside the true gap may be missed. The edges' error also passes into the formation energies of charged states, and of those with a shallow or localised carrier."]}, "run_times": {"this_property": ["Our DFT code, r²SCAN single point (4 atoms, 96 k-points): 4 s on 4 vCPUs (AMD EPYC).", "Our DFT code, HSE06 single point (4 atoms, 64 k-points): 4 s on 16 vCPUs (AMD EPYC).", "Our DFT code, r²SCAN single point with band energies (4 atoms, 216 k-points, bands at 4 k-points): 5 s on 4 vCPUs (Intel Xeon 6975P-C).", "Our DFT code, r²SCAN DFPT Γ-point phonons, permittivity and Born charges with their ground state (4 atoms, 96 k-points, further k-points of its own for the field's response): 24 s on 4 vCPUs (Intel Xeon 6975P-C).", "pydefect, finite-size charge corrections, 27 runs: 2 to 4 s each on 4 vCPUs, summing to 65 s.", "Its runs, timed or not, include those on the perfect crystal, and any on an element, but not those behind its hull of competing phases."]}}